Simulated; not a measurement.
{"fragment": "Sc(MeCp)2", "formula": "ScC12H14", "abbreviations": {"MeCp": "methylcyclopentadienyl, C6H7"}, "face": "ScSi(010)", "about": "Part of a network of reactions for the thermal atomic layer deposition of ScSi on itself. The slab was cut from the crystal at rev-vdW-DF2's lattice (a = 3.975, b = 9.870, c = 3.658 Å), and is 7.6 Å thick, with its lowest 50% of atoms held and Sc and Si outermost. In rev-vdW-DF2 it had the lowest surface energy of 26 endings of 9 low-index faces that aren't polar, each in its smallest cell, at chemical potentials midway between those of the film's equilibria with its two neighbouring solids. In rev-vdW-DF2's tests of this slab with Cl, CO and an adatom, a finer k-mesh than the energies' moved an energy of adsorption by up to 0.01 eV (0.6%), a wider cell (where the site was the same) by 0.007 eV (0.3%), and more held layers by 0.02 eV (1.1%), where the percentages are of those energies' mean size. Its low work function can bring the program's warning of density in the vacuum, but 7.5 Å more vacuum moved the energies of HN(CH₃)₂, CH₃ and Br by at most 0.001 eV (0.1% of their binding).", "method": "Plane-wave PAW DFT. rev-vdW-DF2 made the structures and vibrations, from starts that learned potentials proposed, and r²SCAN+rVV10, optB88-vdW and RPBE are single points on those structures. optB88-vdW is close kin to rev-vdW-DF2, so their agreement shows little, and RPBE has no dispersion, so it binds large fragments too weakly. A star marks what is adsorbed. Each fragment is alone in its cell on a clean face, where a film that grows is crowded and rough. Energies are electronic, with no zero-point energy unless they say so. The slab is Sc44Si44, with its lowest 44 atoms held, in a cell of 1.60 nm² by 27.5 Å, with a dipole correction. Its k-mesh is 2×2 shifted for structures and 2×2 shifted for energies, which are extrapolated from a Gaussian smearing of 0.2 eV. Each energy had a search for lower electronic states. rev-vdW-DF2's also tested for a magnet, and the other methods have spin only where it found one. Free molecules and solids were relaxed in rev-vdW-DF2 too, in cells and meshes of their own, and each method has one cutoff for them and the slab. Atoms count as bonded within 1.22 times the sum of their covalent radii plus 0.1 Å, and hollows of different stacking aren't told apart. Wavenumbers are with the slab held still, so by the reduced mass the stretch of a bond to one of its atoms is too low, by up to about half where that atom is much the lighter.", "search": "The learned potential PET-MAD relaxed 112 starts, which were made by docking it at random sites. It then tried 96 changes to the lowest. Another learned potential relaxed 144 more starts. DFT relaxed 2 of the proposed structures.", "known_errors": ["Against 9 binding energies of H, O and small molecules on Ru, Rh and Ir, derived from measurements, the mean absolute error was 0.33 eV (29% of the mean size) in rev-vdW-DF2, 0.49 (43%) in r²SCAN+rVV10, 0.33 (29%) in optB88-vdW and 0.29 (25%) in RPBE. In rev-vdW-DF2, all of them were too strong. RPBE's error is mostly that of NH₃ and two alkanes, which it binds too weakly or not at all. In rev-vdW-DF2, 7 differences between them of over 0.2 eV (0.61 on average) were 25% off, and 100% had the right sign. So rev-vdW-DF2 missed our pass mark (0.2 eV and 25%, with differences under 50% off and 85% right in sign). Trends between faces are barely tested. No measured case had a halogen, a precursor or a large ligand, or was on Mo or a compound.", "In all 26 whole reactions that were checked against tabulated enthalpies (of metal halides, carbonyls and RuO₄), all four methods put the way from the gaseous precursor to the film too far uphill, by a mean 1.6 to 1.9 eV a molecule (47% to 57% of the mean size). Their spread doesn't show this error, and how it's shared among the steps is unknown.", "A random 75 early fragments were searched again, about three times as hard and from another seed. In rev-vdW-DF2 that found a state over 0.1 eV lower (3% of a mean formation energy) in 6 of them, by at most 0.8 eV. The larger ones among them had had about 50 to 65 starts on PET-MAD, where later ones have 112."], "formation_energy_eV": {"reaction": "Sc(solid) + 12 CH4(g) → Sc(MeCp)2* + 17 H2(g)", "rev-vdW-DF2": 8.49, "r²SCAN+rVV10": 9.91, "optB88-vdW": 8.3, "RPBE": 11.99, "range": "3.69 eV, 38% of their mean size (1.61 eV without RPBE)", "signs": "agree"}, "in_rev-vdW-DF2": {"bonded": "Sc to 4 Sc and 1 Si; C to 1 Sc (×4); H to 1 Sc (×4)", "bonds_to_the_slab_Å": {"Sc1–Si(s)": [2.79], "Sc1–Sc(s)": [3.51, 3.52, 3.52, 3.53], "C11–Sc(s)": [2.6], "H12–Sc(s)": [2.2], "C13–Sc(s)": [2.56], "H14–Sc(s)": [2.17], "C20–Sc(s)": [2.56], "H21–Sc(s)": [2.17], "C22–Sc(s)": [2.6], "H23–Sc(s)": [2.21]}, "own_bonds_Å": {"Sc1–C6": 2.51, "C2–C6": 1.5, "Sc1–C7": 2.54, "C6–C7": 1.41, "Sc1–C9": 2.47, "C7–C9": 1.41, "Sc1–C11": 2.42, "C9–C11": 1.43, "Sc1–C13": 2.43, "C6–C13": 1.44, "C11–C13": 1.47, "Sc1–C19": 2.51, "C15–C19": 1.5, "Sc1–C20": 2.43, "C19–C20": 1.44, "Sc1–C22": 2.42, "C20–C22": 1.47, "Sc1–C24": 2.47, "C22–C24": 1.43, "Sc1–C26": 2.54, "C19–C26": 1.41, "C24–C26": 1.41}, "bader_charge_e": -0.53, "bader_charges_e": {"Sc1": 1.46, "C2": 0.03, "C6": -0.11, "C7": -0.1, "C9": -0.15, "C11": -0.33, "C13": -0.34, "C15": 0.03, "C19": -0.11, "C20": -0.35, "C22": -0.33, "C24": -0.15, "C26": -0.1}, "work_function_eV": {"clean": 2.94, "with_it": 2.75}, "d_band_centre_of_the_bonded_atoms_when_clean_eV": 1.38, "largest_move_of_a_slab_atom_Å": 0.09, "wavenumbers_cm-1": "53 56 63 85 88 99 113 125 129 142 144 187 201 251 255 298 305 330 331 347 362 582 591 596 607 618 624 749 760 791 803 848 855 860 881 890 898 912 916 950 952 1006 1010 1015 1018 1029 1030 1049 1051 1136 1137 1200 1201 1296 1296 1335 1336 1363 1364 1379 1381 1425 1425 1439 1439 1467 1468 2749 2751 2786 2792 2908 2911 2952 2952 3007 3008 3110 3113 3129 3141", "poses_and_their_eV_above_it_on_the_structures_mesh": [["Sc to 4 Sc and 1 Si; C to 1 Sc (×4); H to 1 Sc (×4)", 0.0], ["Sc to 4 Sc and 1 Si; C to 1 Sc (×4); H to 1 Sc (×4)", 0.11]], "structure_Å": "Sc1 0.00 0.00 2.36; C2 1.19 2.89 4.01; H3 1.00 3.98 4.11; H4 1.58 2.53 4.97; H5 1.98 2.77 3.25; C6 -0.06 2.17 3.63; C7 -0.80 1.26 4.42; H8 -0.52 0.95 5.42; C9 -1.92 0.80 3.69; H10 -2.67 0.09 4.05; C11 -1.94 1.45 2.42; H12 -2.88 1.75 1.91; C13 -0.75 2.31 2.37; H14 -0.79 3.29 1.84; C15 -1.19 -2.90 4.00; H16 -1.98 -2.78 3.23; H17 -1.01 -3.99 4.09; H18 -1.59 -2.55 4.96; C19 0.06 -2.17 3.62; C20 0.75 -2.31 2.37; H21 0.80 -3.29 1.83; C22 1.94 -1.45 2.42; H23 2.88 -1.74 1.92; C24 1.91 -0.80 3.70; H25 2.66 -0.09 4.07; C26 0.79 -1.27 4.42; H27 0.50 -0.96 5.42; Si(s) 0.00 0.00 -0.43; Sc(s) -2.61 0.55 0.08; Sc(s) 0.31 2.66 0.06; Sc(s) 2.62 -0.54 0.08; Sc(s) -0.29 -2.66 0.06"}, "run_times": ["a search for a fragment's poses with the learned potential PET-MAD (115 atoms): 1,143 s on 16 vCPUs (Intel Xeon).", "relaxations with a learned potential, and not DFT (115 atoms): 22 s on one shared H100.", "rev-vdW-DF2 relaxation of a slab, 3 runs (88 to 115 atoms): 95 to 1,319 s each on 16 vCPUs (Intel Xeon).", "rev-vdW-DF2 single point on a slab, with a search for lower electronic states, 3 runs (88 to 115 atoms): 34 to 323 s each on 16 vCPUs (AMD EPYC).", "r²SCAN+rVV10 single point on a slab, with a search for lower electronic states, 2 runs (88 to 115 atoms): 173 to 272 s each on 16 vCPUs (Intel Xeon).", "optB88-vdW single point on a slab, with a search for lower electronic states, 2 runs (88 to 115 atoms): 49 to 101 s each on 16 vCPUs (AMD EPYC, Intel Xeon).", "RPBE single point on a slab, with a search for lower electronic states, 2 runs (88 to 115 atoms): 39 to 48 s each on 16 vCPUs (AMD EPYC, Intel Xeon).", "rev-vdW-DF2 force constants of an adsorbate by finite differences in the DFT code, 5 runs (115 atoms): 632 to 2,755 s each on 16 vCPUs (AMD EPYC, Intel Xeon)."]}